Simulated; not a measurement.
{"formula": "Hf3Ga5", "space_group": "Cmcm", "property": "relaxed structure and formation energy", "method": {"name": "r²SCAN", "program": "dft", "known_error": "On alloys and other crystals with few anions or none in our tests, it missed measured formation enthalpies by 0.05 eV per atom and volumes by 1.5% on average. Its competing phases and elements may have used any of our builds. Put on one zero, their energies agreed within 0.13 meV per atom in nine of ten, but about one magnetic run in fifty ended in another state."}, "notes": ["A learned potential took the relaxation's first steps, and DFT finished it. No distortion of lower symmetry was looked for, except any that an order of spins or orbitals brings, so the crystal may be unstable against one.", "The values with spin–orbit coupling rest on a further run, with no atom moved. All the others leave it out.", "The hull is built from a list of measured and predicted phases of these elements, in the same method. Most of those were relaxed by a learned potential and then loosely by DFT, which in a few left the potential's cell as it was.", "In our tests the cohesive energies of 22 transition metals missed by 0.4 eV per atom on average, and a compound carries its elements' errors in proportion.", "The states at the Fermi level are averaged over about 0.1 eV.", "A label such as Hf1 counts that element's sites, in the structure's order.", "The formation energy is relative to hcp Hf and α-Ga.", "Our list of phases has no other structure of this formula, so none was compared."], "values": {"formation_energy_eV_per_atom": -0.522, "energy_above_hull_meV_per_atom": 16, "cohesive_energy_eV_per_atom": 4.68, "band_gap_eV": 0.0, "states_at_fermi_level_per_eV_per_atom": 0.34, "unenhanced_sommerfeld_coefficient_mJ_per_K2_per_mol_of_atoms": 0.79, "density_g_per_cm3": 10.67, "volume_Å3_per_atom": 17.21, "magnetic_order": "none", "formation_energy_with_spin_orbit_eV_per_atom": -0.522, "band_gap_with_spin_orbit_eV": 0.0, "states_at_fermi_level_with_spin_orbit_per_eV_per_atom": 0.35, "dimensions_of_bonding": 3, "is_polar": false, "nearest_neighbours_Å": {"Ga–Ga": 2.57, "Hf–Ga": 2.68}, "neighbours": {"Hf1": "9 Ga at 2.68 to 3.06 Å and 4 Hf at 3.56 Å", "Hf2": "10 Ga at 2.79 to 3.03 Å and 5 Hf (2 at 3.56, 1 at 3.58 and 2 at 3.59 Å)", "Ga1": "6 Ga (2 at 2.63, 2 at 2.75 and 2 at 3.01 Å) and 5 Hf (1 at 2.68 and 4 at 2.87 Å)", "Ga2": "4 Ga (2 at 2.57, 1 at 2.71 and 1 at 2.75 Å) and 6 Hf at 2.72 to 2.92 Å", "Ga3": "4 Ga (2 at 2.57, 1 at 2.63 and 1 at 3.01 Å) and 6 Hf at 2.75 to 3.06 Å"}, "lowest_mixture_of_other_formulas": [{"formula": "Hf2Ga3", "space_group": "Fdd2", "share_of_atoms": 0.625, "formation_energy_eV_per_atom": -0.561, "structure_is_from": "the Materials Project"}, {"formula": "HfGa2", "space_group": "I4_1/amd", "share_of_atoms": 0.375, "formation_energy_eV_per_atom": -0.501, "structure_is_from": "the Materials Project"}], "energy_above_that_mixture_meV_per_atom": 16}, "structure": {"cell": {"a": 8.742, "b": 7.011, "c": 8.984}, "sites": [["Hf", "4c", 0, 0.1392, 0.25], ["Hf", "8e", 0.2955, 0, 0], ["Ga", "4c", 0, 0.5208, 0.25], ["Ga", "8f", 0, 0.182, 0.5504], ["Ga", "8g", 0.2092, 0.79, 0.25]], "relaxed_in": "r²SCAN", "before_relaxation": {"source": "a calculated one, made by putting other elements into a structure from the Materials Project or the Crystallography Open Database and relaxing it with the learned potential PET-OMat", "space_group": "Cmcm", "cell": {"a": 8.742, "b": 7.053, "c": 9.173}, "sites": [["Hf", "4c", 0, 0.137, 0.25], ["Hf", "8e", 0.2974, 0, 0], ["Ga", "4c", 0, 0.5193, 0.25], ["Ga", "8f", 0, 0.1815, 0.5471], ["Ga", "8g", 0.2111, 0.795, 0.25]]}}, "notes_on_the_results": {"notes": ["The relaxed crystal is itself among the listed phases, one built by analogy with a form of Zr₃Ga₅.", "No lower state came from starting with parallel spins."]}, "run_times": {"relaxation_and_ground_state": ["The learned potential PET-MAD, first guess at the structure, which DFT may not use (16 atoms): 20 s on 4 vCPUs (AMD EPYC).", "r²SCAN single point, 2 runs (16 atoms): 19 s (32 k-points, spin-polarised) and 26 s (144 k-points, light settings) on 4 vCPUs (Intel Xeon).", "r²SCAN single point, 3 runs (16 atoms): from 16 s (144 k-points, spin-polarised, light settings) to 23 s (360 k-points) on 16 vCPUs (Intel Xeon), summing to 59 s.", "r²SCAN relaxation, 2 runs (16 atoms): 17 s (144 k-points, 6 steps) and 31 s (360 k-points, 4 steps) on 16 vCPUs (Intel Xeon).", "r²SCAN single point with band energies (16 atoms, 192 k-points, bands at 140 k-points): 44 s on 16 vCPUs (Intel Xeon).", "r²SCAN single point with density of states (16 atoms, 64 k-points, 512-point k-mesh for the density of states): 8 s on 16 vCPUs (AMD EPYC).", "r²SCAN+SOC single point with density of states (16 atoms, 64 k-points, 512-point k-mesh for the density of states): 1.8 min on 16 vCPUs (Intel Xeon).", "Together these used 75 vCPU-minutes."]}}